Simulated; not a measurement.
{"formula": "LuTc4Ge2", "space_group": "Cmmm", "property": "relaxed structure and formation energy", "method": {"name": "r²SCAN", "program": "dft", "known_error": "On alloys and other crystals with few anions or none in our tests, it missed measured formation enthalpies by 0.05 eV per atom and volumes by 1.5% on average. Its competing phases and elements may have used any of our builds. Put on one zero, their energies agreed within 0.13 meV per atom in nine of ten, but about one magnetic run in fifty ended in another state."}, "notes": ["A learned potential took the relaxation's first steps, and DFT finished it. No distortion of lower symmetry was looked for, except any that an order of spins or orbitals brings, so the crystal may be unstable against one.", "The hull is built from a list of measured and predicted phases of these elements, in the same method. Most of those were relaxed by a learned potential and then loosely by DFT, which in a few left the potential's cell as it was.", "In our tests the cohesive energies of 22 transition metals missed by 0.4 eV per atom on average, and a compound carries its elements' errors in proportion.", "The density takes Tc's mass number as 98.", "The states at the Fermi level are averaged over about 0.1 eV.", "A label such as Tc1 counts that element's sites, in the structure's order.", "The formation energy is relative to hcp Lu (ferromagnetic in r²SCAN, unlike the real metal; the moments lower that metal by about 25 meV per Lu atom), hcp Tc and diamond Ge.", "Our list of phases has no other structure of this formula, so none was compared.", "Technetium has no stable isotope, so this crystal is radioactive."], "structure": {"cell": {"a": 4.1, "b": 14.083, "c": 4.065}, "sites": [["Lu", "2a", 0, 0, 0], ["Tc", "4i", 0, 0.3019, 0], ["Tc", "4j", 0, 0.1935, 0.5], ["Ge", "4j", 0, 0.4135, 0.5]], "relaxed_in": "r²SCAN", "before_relaxation": {"source": "a guess, made by putting other elements into another crystal's structure, and relaxing or resizing it with learned potentials", "space_group": "Cmmm", "cell": {"a": 4.084, "b": 14.197, "c": 4.041}, "sites": [["Lu", "2a", 0, 0, 0], ["Tc", "4i", 0, 0.3046, 0], ["Tc", "4j", 0, 0.1916, 0.5], ["Ge", "4j", 0, 0.4134, 0.5]]}}, "values": {"formation_energy_eV_per_atom": -0.383, "energy_above_hull_meV_per_atom": 0, "cohesive_energy_eV_per_atom": 5.69, "band_gap_eV": 0.0, "states_at_fermi_level_per_eV_per_atom": 0.75, "unenhanced_sommerfeld_coefficient_mJ_per_K2_per_mol_of_atoms": 1.77, "density_g_per_cm3": 10.07, "volume_Å3_per_atom": 16.77, "magnetic_order": "none", "dimensions_of_bonding": 3, "is_polar": false, "nearest_neighbours_Å": {"Ge–Ge": 2.44, "Tc–Tc": 2.52, "Lu–Ge": 3.13}, "neighbours": {"Lu": "8 Ge at 3.13 Å and 8 Tc (4 at 3.40 and 4 at 3.46 Å)", "Tc1": "8 Tc (2 at 2.52, 2 at 2.54 and 4 at 2.89 Å), 2 Ge at 2.57 Å and 2 Lu at 3.46 Å [distorted cuboctahedron]", "Tc2": "8 Tc (2 at 2.54, 2 at 2.60 and 4 at 2.89 Å), 2 Ge at 2.54 Å and 2 Lu at 3.40 Å [1 more Ge at 3.10 Å]", "Ge": "1 Ge at 2.44 Å, 4 Tc (2 at 2.54 and 2 at 2.57 Å) and 4 Lu at 3.13 Å [1 more Tc at 3.10 Å]"}, "lowest_mixture_of_other_formulas": [{"formula": "Lu2Tc3Ge4", "space_group": "P2_1/c", "share_of_atoms": 0.643, "formation_energy_eV_per_atom": -0.59, "structure_is_by_analogy": true}, {"formula": "Tc", "share_of_atoms": 0.357}], "energy_above_that_mixture_meV_per_atom": -4}, "notes_on_the_results": {"notes": ["The relaxed crystal is itself among the listed phases, one built by analogy with a form of LaTc₄Ge₂.", "No lower state came from starting with parallel or opposed spins."]}, "run_times": {"relaxation_and_ground_state": ["The learned potential PET-MAD, first guess at the structure, which DFT may not use (7 atoms): 13 s on 4 vCPUs (Intel Xeon).", "r²SCAN single point, 12 runs: from 11 s (7 atoms, 270 k-points, light settings) to 68 s (14 atoms, 140 k-points, spin-polarised, light settings) on 4 vCPUs (Intel Xeon), summing to 6.2 min.", "r²SCAN single point (14 atoms, 144 k-points, spin-polarised, light settings): 23 s on 16 vCPUs (Intel Xeon).", "r²SCAN relaxation (7 atoms, 336 k-points, 8 steps): 12 s on 16 vCPUs (Intel Xeon).", "r²SCAN single point with band energies (7 atoms, 400 k-points, bands at 302 k-points): 16 s on 16 vCPUs (Intel Xeon).", "Together these used 39 vCPU-minutes."]}}